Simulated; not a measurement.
{"formula": "HfPd6Au2", "space_group": "C2/m", "property": "optical response and colour of a metal", "method": {"name": "r²SCAN", "program": "dft", "known_error": "In our tests on 21 metals, its reflectance near 633 nm missed the measured one by 4 percentage points in the median, but by 19 to 28 in copper, TiN and AuAl₂, and in an earlier test by 38 in VN."}, "notes": ["The spectrum is that of independent particles, without local fields or spin–orbit coupling. The free electrons' damping isn't calculated, but taken as 0.1 eV. The transitions between bands are smeared by 0.1 eV, and their lifetimes, which would smooth peaks and dips, are left out.", "A reflectance is a flat surface's at normal incidence, and the colour is that of its mirror reflection in daylight. They and ε are means over polarisations. The film is free-standing and has that mean ε, and the sunlight is AM1.5G. The sphere is far smaller than the wavelength, and a value for a range is a mean over photon energy.", "r²SCAN puts the filled d bands of Au too high, so any transitions from them begin too low, in a true metal by some tenths of an eV.", "The lowest plasmon is taken as the first energy at which ε₁ rises through zero with an ε₂ under 2, or under 5 if that zero is sharp."], "values": {"unscreened_plasma_energy_of_free_electrons_eV": 4.01, "least_unscreened_plasma_energy_over_polarisations_eV": 3.17, "polarisation_of_plasmon_and_onset": "in the direction in which the crystal conducts best", "lowest_plasmon_eV": null, "interband_onset_eV": null, "reflectance_percent": {"450 nm": 53, "550 nm": 58, "633 nm": 60, "650 nm": 61}, "permittivity_at_633_nm": {"ε1": -5.2, "ε2": 22}, "interband_ε2": {"0.5 eV": 72, "0.75 eV": 62, "1 eV": 42, "1.25 eV": 35, "1.5 eV": 32, "2 eV": 21, "3 eV": 13, "5 eV": 7.1}, "plasmonic_quality_−ε1/ε2_at_633_nm": 0.23, "colour_CIELAB": {"L*": 81, "a*": 0, "b*": 5, "C*": 5}, "sunlight_absorbed_by_an_opaque_piece_percent": 38, "daylight_through_a_10_nm_film_percent": 23, "width_of_hyperbolic_range_eV": 0.0, "absorption_of_a_small_sphere_in_water_um2_per_um3": {"400 to 700 nm": 16, "700 to 1350 nm": 4.3}, "mean_interband_ε2_from_800_to_2500_nm": 47}, "structure": {"cell": {"a": 8.871, "b": 4.062, "c": 8.354, "beta": 108.09}, "sites": [["Hf", "2a", 0, 0, 0], ["Pd", "4i", 0.0044, 0, 0.3289], ["Pd", "4i", 0.3371, 0, 0.1115], ["Pd", "4i", 0.3376, 0, 0.4465], ["Au", "4i", 0.3267, 0, 0.7728]], "relaxed_in": "r²SCAN", "starting_structure": "a calculated one from the Alexandria database"}, "ground_state": {"method": "r²SCAN", "program": "dft", "energy_above_hull_meV_per_atom": 28, "magnetic_order": "none"}, "notes_on_the_results": {"notes": ["The free electrons' plasma energy is 4.01 eV (4.9 at 23° from c, 3.7 at 41° from a and 3.2 along b). The plasmon is given for light polarised in the direction in which the crystal conducts best. That polarisation's ε₁ first rises through zero at 2.92 eV, but with an ε₂ of 15 that is too damped to count as a plasmon. That polarisation has no plasmon up to 24 eV.", "For light polarised in the direction in which the crystal conducts best, the ε₂ of the transitions between bands is already over 1 at 0.3 eV, the lowest energy that is looked at, so no onset is given.", "At 633 nm, depending on the polarisation, the reflectance runs from 56 to 64%, a contrast of 8 points.", "The absorption of a small sphere of it in water has no strong, clear peak between 0.5 and 5 eV, but rises to 74 μm² per μm³ by 5 eV. The sphere's plasmon needs ε₁ near −3.5 and a small ε₂.", "From 0.3 eV, the lowest energy that is looked at, to 0.71 eV, ε₁ is negative for one polarisation and positive for another, and that is the widest of several such stretches. But to count as hyperbolic it has to be larger in size than ε₂ in both, and no such range is 0.05 eV wide. Within that stretch it comes nearest at 0.52 eV, where ε is −62 + 59i at 25° from c and 26 + 96i along b.", "The remaining notes are on the crystal's structure and ground state.", "The crystal lies 28 meV per atom above another structure of this formula, one built by analogy with a form of ZrPd₆Au₂, in space group P4_2/mnm."]}, "run_times": {"this_property": ["r²SCAN single point with independent-particle optics (9 atoms, 480 k-points, 240-point k-mesh for the optics, 167 bands, k·p interpolation between the k-points): 85 s on 16 vCPUs (Intel Xeon)."]}}